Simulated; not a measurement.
{"formula": "Cu3NbSeS3", "space_group": "R3m", "property": "electronic permittivity and Born charges", "method": {"name": "HSE06 perturbation theory, with the ions held, on the structure from r²SCAN", "program": "dft", "known_error": "In our tests of HSE06 on 19 crystals without moments, the electronic permittivity was typically 2% from the measured one, and at worst 35% too low."}, "notes": ["The indices and the reflectance, at normal incidence, hold well below the gap and above the vibrations, and the polarisability is by Clausius and Mossotti's relation. A single permittivity is a mean over directions, and the single index and the reflectance follow from the mean electronic permittivity. The principal indices are listed lowest first, and the birefringence is their spread.", "Tensors have x along a and y in the plane of a and b, and a Born tensor is that of the atom at its site's listed position, with a row for each direction of the field.", "The structure's stability wasn't tested in HSE06.", "The remaining notes are on the crystal's structure and ground state.", "r²SCAN puts Cu's and Ag's filled d levels too high, so such a compound's gap is typically 0.6 to 1.1 eV too narrow, and can close."], "structure": {"cell": {"a": 7.885, "c": 9.412}, "sites": [["Cu", "9b", 0.1637, 0.8363, 0], ["Nb", "3a", 0, 0, 0.1705], ["Se", "3a", 0, 0, 0.4296], ["S", "9b", 0.1743, 0.8257, 0.7528]], "relaxed_in": "r²SCAN", "starting_structure": "a calculated one from the Open Quantum Materials Database"}, "values": {"electronic_permittivity": 5.69, "refractive_index": 2.39, "principal_refractive_indices": [2.379, 2.379, 2.401], "birefringence": 0.022, "reflectance_below_the_gap": 0.168, "electronic_polarisability_Å3_per_formula_unit": 24.6, "electronic_permittivity_tensor": [[5.66, 0, 0], [0, 5.66, 0], [0, 0, 5.76]], "born_charges_e": [{"site": "Cu", "mean": 0.28, "tensor": [[0.26, 0.06, 0.18], [0.06, 0.33, -0.1], [0.13, -0.08, 0.23]]}, {"site": "Nb", "mean": 2.28, "tensor": [[2.32, 0, 0], [0, 2.32, 0], [0, 0, 2.2]]}, {"site": "Se", "mean": -0.7, "tensor": [[-0.29, 0, 0], [0, -0.29, 0], [0, 0, -1.53]]}, {"site": "S", "mean": -0.8, "tensor": [[-1.29, 0.54, -0.43], [0.54, -0.67, 0.25], [-0.43, 0.25, -0.45]]}]}, "ground_state": {"method": "r²SCAN", "program": "dft", "energy_above_hull_meV_per_atom": 0, "magnetic_order": "none"}, "run_times": {"this_property": ["HSE06 single point (8 atoms, 32 k-points): 13 s on 16 vCPUs (AMD EPYC).", "HSE06 DFPT permittivity and Born charges with their ground state (8 atoms, 32 k-points, further k-points of its own for the field's response): 61 s on 16 vCPUs (AMD EPYC).", "Together these used 20 vCPU-minutes."]}}